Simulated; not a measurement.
{"formula": "C22H27Cl2NSn", "space_group": "C2", "property": "effective masses", "method": {"name": "r²SCAN+rVV10 without spin–orbit coupling or phonons, as the bare bands' conductivity masses, averaged over each edge's carriers at 300 K", "program": "The DFT code and BoltzTraP2 26.3.1"}, "notes": ["A carrier's mass is the harmonic mean over directions.", "The distance to the next band is the least at one k-point, among the states within 0.1 eV of the edge.", "Coordinates of k are in the reciprocal axes of the conventional cell.", "The remaining notes are on the crystal's structure and ground state.", "In a crystal of molecules, the gap in r²SCAN+rVV10 was typically 35 to 45% narrower than by G₀W₀ in our tests."], "values": {"electron_mass_mₑ": 5.4, "electron_masses_by_direction_mₑ": {"at 2° from c": 2.1, "at 2° from the normal to the bc plane": 22, "along b": 31}, "electron_density_of_states_mass_mₑ": 8.8, "effective_density_of_conduction_states_at_300_K_per_cm3": 6.6e+20, "conduction_bottom_at": "zone-boundary point k = (1, 0, 0)", "distance_to_the_next_conduction_band_eV": 0.06, "hole_mass_mₑ": 8.8, "hole_masses_by_direction_mₑ": {"at 12° from the normal to the ab plane": 5.8, "along b": 11, "at 12° from a": 13}, "hole_density_of_states_mass_mₑ": 12, "effective_density_of_valence_states_at_300_K_per_cm3": 1e+21, "valence_top_at": "near k = (0.11, 0.22, 0.29)", "distance_to_the_next_valence_band_eV": 0.0}, "structure": {"cell": {"a": 14.344, "b": 9.62, "c": 10.13, "beta": 131.44}, "sites": [["N", "2a", 0, 0.0129, 0], ["H", "2b", 0, 0.0587, 0.5], ["H", "4c", 0.0016, 0.1659, 0.1509], ["H", "4c", 0.0408, 0.8597, 0.8961], ["H", "4c", 0.0403, 0.4673, 0.8536], ["H", "4c", 0.1164, 0.0324, 0.2747], ["H", "4c", 0.1349, 0.1658, 0.1708], ["H", "4c", 0.1391, 0.8585, 0.1308], ["H", "4c", 0.1594, 0.4437, 0.5215], ["H", "4c", 0.1307, 0.5474, 0.1514], ["H", "4c", 0.164, 0.1892, 0.5319], ["H", "4c", 0.1418, 0.2757, 0.8255], ["H", "4c", 0.1574, 0.9909, 0.0257], ["H", "4c", 0.1682, 0.6662, 0.9095], ["H", "4c", 0.1842, 0.9325, 0.5845], ["Sn", "2b", 0, 0.6874, 0.5], ["C", "2b", 0, 0.1714, 0.5], ["C", "2b", 0, 0.463, 0.5], ["C", "4c", 0.0683, 0.1013, 0.1612], ["C", "4c", 0.0901, 0.3887, 0.5143], ["C", "4c", 0.0912, 0.2439, 0.5166], ["C", "4c", 0.0913, 0.9236, 0.0141], ["C", "4c", 0.1236, 0.4186, 0.9706], ["C", "4c", 0.1613, 0.7923, 0.7273], ["C", "4c", 0.1741, 0.4636, 0.137], ["C", "4c", 0.1804, 0.3109, 0.9549], ["C", "4c", 0.2124, 0.7486, 0.8949], ["C", "4c", 0.2198, 0.8997, 0.7131], ["Cl", "4c", 0.1039, 0.6958, 0.3644]], "relaxed_in": "r²SCAN+rVV10", "starting_structure": "a measured one from the Crystallography Open Database"}, "ground_state": {"method": "r²SCAN+rVV10", "program": "dft", "energy_above_hull_meV_per_atom": 161, "magnetic_order": "none"}, "notes_on_the_results": {"notes": ["The remaining notes are on the crystal's structure and ground state.", "Its volume ends 6% smaller than in the measured structure from which it began. The calculation leaves out thermal and zero-point expansion."], "on_the_method": {"known_error": "We have no test on crystals of molecules or on bands as narrow as its electrons' and holes', whose masses depend strongly on the functional, and whose real carriers often hop as small polarons."}}, "run_times": {"this_property": ["r²SCAN+rVV10 single point with band energies, 6 runs (53 atoms, 24 k-points): from 8 s (bands at 2 k-points) to 71 s (bands at 320 k-points) on 16 vCPUs (AMD EPYC), summing to 4.3 min.", "BoltzTraP2, band interpolation and Boltzmann transport (53 atoms, 10 bands, 476 irreducible k-points): 5 s on 4 vCPUs (Intel Xeon).", "Together these used 70 vCPU-minutes."]}}